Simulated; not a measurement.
{"formula": "Na2Ti3O7", "space_group": "P2_1/m", "property": "the gap in a hybrid made for molecules, with unscreened exchange at long range", "method": {"name": "a long-range corrected hybrid, starting from the crystal as relaxed in r²SCAN", "program": "dft", "settings": {"hybrid": "LC-wPBE"}, "run_in": "LC-ωPBE", "as_run": ["The DFT code calculated the crystal as relaxed in r²SCAN, with no atom moved, in LC-ωPBE, which has no exact exchange at short range and 100% at long range, on PBE."], "in_general": "CAM-B3LYP (Yanai et al., 2004) and LC-ωPBE (Vydrov and Scuseria, 2006) lack a crystal's screening. Spin–orbit coupling and zero-point motion are left out. Allowing for those, in our tests CAM-B3LYP's gaps were 1 to 3 eV too wide in semiconductors and main-group oxides, and LC-ωPBE's 4 to 5, reaching 5 and 7 with partly filled d shells. CAM-B3LYP was within about 1 eV in alkali halides and alkaline-earth fluorides. The DFT code gives the levels and the moments. Our own scripts find the band edges, taking levels between the k-mesh's points from a like hybrid of shorter range."}, "notes": ["The DFT code calculated the crystal as relaxed in r²SCAN, with no atom moved, in LC-ωPBE, which has no exact exchange at short range and 100% at long range, on PBE."], "structure": {"cell": {"a": 8.551, "b": 3.784, "c": 9.137, "beta": 101.72}, "sites": [["Na", "2e", -0.0015, 0.25, 0.1585], ["Na", "2e", 0.1811, 0.25, 0.5854], ["Ti", "2e", 0.5313, 0.25, 0.2802], ["Ti", "2e", 0.6473, 0.25, 0.985], ["Ti", "2e", 0.7496, 0.25, 0.6763], ["O", "2e", 0.3034, 0.25, 0.3171], ["O", "2e", 0.415, 0.25, 0.0436], ["O", "2e", 0.5153, 0.25, 0.7535], ["O", "2e", 0.6497, 0.25, 0.4626], ["O", "2e", 0.7189, 0.25, 0.1876], ["O", "2e", 0.8255, 0.25, 0.9087], ["O", "2e", 0.9445, 0.25, 0.6532]], "relaxed_in": "r²SCAN", "starting_structure": "a measured one from the Crystallography Open Database"}, "values": {"band_gap_by_LC-ωPBE_in_eV": 10.29}, "notes_on_the_results": {"notes": ["Band gap (LC-ωPBE): 10.29 eV, indirect, from Γ to the zone-boundary point k = (0, 0, 0.5). The least direct gap is 10.32 eV, at Γ. r²SCAN's own gap is 3.57 eV, and its least direct gap is 3.58 eV. Here k is in the reciprocal axes of the conventional cell."]}, "run_times": {"this_calculation": ["LC-ωPBE single point (24 atoms, 30 k-points): 58 s on 16 vCPUs (AMD EPYC).", "The DFT code, double-range-separated hybrid single point with band energies (24 atoms, 30 k-points, bands at 7 k-points): 2.6 min on 16 vCPUs (AMD EPYC).", "Together these used 57 vCPU-minutes."]}}